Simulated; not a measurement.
{"property": "binding energies and charge levels of a defect pair", "host": "diamond", "formula": "C", "space_group": "Fd-3m", "defect": "Al on a site of C next to As on a site of C", "symbol": "Al_C–As_C", "method": "The defects' values and the gaps are calculated by DFT, and not measured. The main ones are the hybrid HSE06's, with r²SCAN's beside them where those were obtained. The program is the DFT code, a plane-wave PAW code, at 420 eV, with one mean-value k-point in each supercell. In every functional the cell is held at r²SCAN's lattice, and the host's sites and the distances between them are r²SCAN's. At each charge r²SCAN relaxed many starts in the small cell (sites, bonds made or broken, spins and random moves), and the best of those in the main cell. HSE06 then relaxed the best few at the charges that might be stable, with further starts where a carrier might settle on one atom. In the main cell the lowest states' energies add r²SCAN's change from that k-point to a 2×2×2 mesh. Charged cells have Kumagai and Oba's correction (Phys. Rev. B 89, 195205), by our own code, with the static permittivity. Band edges are the perfect crystal's in the same functional, a hybrid's from a coarse mesh plus r²SCAN's change to a fine one, and they aren't shifted to the measured gap. As a check of the size, r²SCAN's lowest structures were relaxed again in the large cell. There is no spin–orbit coupling, dispersion term or vibrational energy. Each run's spin is collinear and fixed. Open shells with no net spin were tried only on dangling bonds in a covalent crystal, or where some moments had turned over by themselves. Holes on separate anions were mostly tried only with parallel spins, so their net spin is undecided.", "known_error": "Against 60 measured levels of pairs, most of them in Si and none a deep one in an oxide, this method's HSE06 missed by 0.09 eV on average and by at most 0.42, so close levels or spins may be in the wrong order, and 14 of the 60 came out metastable or at or beyond a band's edge. Against 18 measured binding energies HSE06 missed by 0.21 eV on average and by at most 0.74, nearly always binding too strongly. Other functionals' values weren't checked against measurements. Levels in wide-gap oxides and nitrides are probably less sure, since they move with the share of exact exchange. The large cell moved about 95% of r²SCAN's levels and bindings by 0.09 eV or less, though it tends to move a layered host's further. Searching 61 defects again, with three times the random moves, found a lower state in HSE06 for 5 of them, by 0.2 to 0.5 eV, and at 7 of 183 stable charges.", "definitions": "The two parts are nearest neighbours of their kinds of site, and an interstitial lies beside its partner or on an atom beside it. A binding energy is the separate parts' energy less the pair's, so it's positive where they attract. At a fixed charge the parts share it in the cheapest way that their counted states allow, which may leave a hole (h⁺) or an electron (e⁻) to the crystal. At a given Fermi level each has its own stable charge, and electrons come and go at that level. A neutral defect is the lowest of its neutral state and its charged ones with their carriers given to the crystal, at the band's edge or self-trapped. Each charge has the lowest sites, shape and spin that were found for it, so a level may join states on unlike sites. Levels are thermodynamic. Stable charges, structures and unlabelled values are HSE06's. A level at or just beyond an edge is of a localised state, and may lie inside the real gap, above all where HSE06's is too narrow. Another functional's values are for the same charges, from its own valence band, and may lie outside its own gap. They're left out where no such state was obtained in it, or its lowest isn't counted. A state isn't counted if a carrier has over 30% of its weight spread on the far half of the atoms, so shallow, hydrogen-like levels are missing, and such a donor or acceptor shows as charged across the gap. Nor is one in which the host breaks down at an extreme charge, by joining its anions with more holes than the parts bring or by further atoms leaving their sites, though most that have a milder charge's shape do count, as do most pairs with v_O at +2. Such states weren't searched in full. A state's energy is its cell's less the perfect cell's, with its electrons exchanged at the valence band's top and no reservoir for its atoms. Its nearest atoms are in Å from its middle. An atom's moment is the spin in its share of the cell, which can be a neighbour's dangling bond's. A small v is a vacancy.", "notes_with_values_in_HSE06_unless_they_name_another_method": [], "band_gap_eV": {"HSE06": 5.3, "r2SCAN": 4.36}, "binding_energies": {"at_fixed_charge": [{"reaction": "Al_C(+1) + As_C(+1) → Al_C–As_C(+2)", "binding_eV": {"HSE06": 0.3, "r2SCAN": 0.08, "r2SCAN_in_the_large_cell": 0.0}}, {"reaction": "Al_C(0) + As_C(+1) → Al_C–As_C(+1)", "binding_eV": {"HSE06": -0.14, "r2SCAN": -0.16, "r2SCAN_in_the_large_cell": -0.15}}, {"reaction": "Al_C(-1) + As_C(+1) → Al_C–As_C(0)", "binding_eV": {"HSE06": -0.36, "r2SCAN": -0.35, "r2SCAN_in_the_large_cell": -0.3}}], "by_fermi_level_in_HSE06": [{"fermi_level": "the valence band's top", "reaction": "Al_C(+1) + As_C(+1) → Al_C–As_C(+2)", "binding_eV": {"HSE06": 0.3}}, {"fermi_level": "mid-gap", "reaction": "Al_C(-1) + As_C(+1) → Al_C–As_C(0)", "binding_eV": {"HSE06": -0.36}}, {"fermi_level": "the conduction band's bottom", "reaction": "Al_C(-1) + As_C(0) → Al_C–As_C(0) + e⁻", "binding_eV": {"HSE06": -0.57}}], "between_neutral_defects_in_HSE06": {"binding_eV": {"HSE06": 3.86}, "with_their_carriers_in_the_crystal": []}, "further_apart_in_r2SCAN": {"charge": 0, "about": "Some pairings beyond nearest neighbours, on the nearest pair's kinds of site, each relaxed once at its spin, with no search. A negative energy means that it's bound more strongly.", "pairings": [{"sites_apart_Å": 2.52, "energy_above_the_nearest_pair_eV": {"r2SCAN": -1.46}}, {"sites_apart_Å": 2.95, "energy_above_the_nearest_pair_eV": {"r2SCAN": -1.4}}, {"sites_apart_Å": 3.56, "energy_above_the_nearest_pair_eV": {"r2SCAN": -1.05}}]}}, "stable_charges_in_HSE06": [2, 1, 0], "charge_transition_levels": [{"transition": "(+2/+1)", "above_valence_band_eV": {"HSE06": 0.52, "r2SCAN": 0.13, "r2SCAN_in_the_large_cell": 0.1}, "below_conduction_band_in_HSE06_eV": 4.78}, {"transition": "(+1/0)", "above_valence_band_eV": {"HSE06": 1.1, "r2SCAN": 0.76, "r2SCAN_in_the_large_cell": 0.74}, "below_conduction_band_in_HSE06_eV": 4.2}], "levels_at_or_just_beyond_an_edge_in_HSE06": [{"transition": "(0/-2)", "above_valence_band_eV": {"HSE06": 5.38, "r2SCAN": 4.73, "r2SCAN_in_the_large_cell": 4.71}, "below_conduction_band_in_HSE06_eV": -0.07}], "parts_alone": {"Al_C": {"stable_charges_in_HSE06": [1, 0, -1], "charge_transition_levels": [{"transition": "(+1/0)", "above_valence_band_eV": {"HSE06": 0.09, "r2SCAN": -0.12, "r2SCAN_in_the_large_cell": -0.05}, "below_conduction_band_in_HSE06_eV": 5.22}, {"transition": "(0/-1)", "above_valence_band_eV": {"HSE06": 0.88, "r2SCAN": 0.57, "r2SCAN_in_the_large_cell": 0.6}, "below_conduction_band_in_HSE06_eV": 4.43}]}, "As_C": {"stable_charges_in_HSE06": [1, 0], "charge_transition_levels": [{"transition": "(+1/0)", "above_valence_band_eV": {"HSE06": 5.09, "r2SCAN": 4.33, "r2SCAN_in_the_large_cell": 4.23}, "below_conduction_band_in_HSE06_eV": 0.21}]}}, "states": [{"method": "HSE06, with r²SCAN's change to the finer mesh in its energy", "charge": 2, "stable_for_fermi_levels_eV": [0.0, 0.52], "net_spin_μB": 0, "structure": "One Al lies between the sites, with 9 C at 1.79 to 2.17 Å and 1 As at 2.24 Å. One As lies 0.30 Å from a 4-fold site of C, with 3 C at 1.83 Å and 1 Al at 2.24 Å. Those two atoms are 2.24 Å apart.", "energy_eV": {"HSE06": -4879.807}, "of_which_Kumagai_Oba_correction_eV": 1.6, "nearest_atoms": ["Al 0.65 -0.65 0.65", "As -0.65 0.65 -0.65", "C 1.02 -1.02 -1.07", "C -1.07 -1.01 1.01", "C 1.01 1.07 1.01", "C -1.79 1.79 0.22", "C 0.22 1.78 -1.78", "C -1.78 -0.22 -1.78", "C 1.90 -0.01 1.90", "C 0.01 -1.91 1.90", "C 1.91 -1.91 0.01"]}, {"method": "HSE06, with r²SCAN's change to the finer mesh in its energy", "charge": 1, "stable_for_fermi_levels_eV": [0.52, 1.1], "net_spin_μB": 1, "structure": "One Al lies 0.83 Å from a 4-fold site of C, with 9 C at 1.76 to 2.29 Å and 1 As at 2.19 Å. One As lies on a 4-fold site of C, with 3 C at 1.80 Å and 1 Al at 2.19 Å. Those two atoms are 2.19 Å apart. Its largest moments, in μB, are 0.29 on As, 0.11 on C, 0.10 on C and 0.10 on C.", "energy_eV": {"HSE06": -4879.283}, "of_which_Kumagai_Oba_correction_eV": 0.504, "nearest_atoms": ["Al 0.63 -0.63 0.63", "As -0.63 0.63 -0.63", "C 1.16 -1.16 -0.96", "C -0.96 -1.16 1.16", "C 1.16 0.96 1.16", "C 0.29 1.72 -1.72", "C -1.73 1.72 0.29", "C -1.72 -0.29 -1.72", "C 1.99 -0.10 1.99", "C 0.10 -1.99 1.99", "C 1.99 -1.99 0.10"]}, {"method": "HSE06, with r²SCAN's change to the finer mesh in its energy", "charge": 0, "stable_for_fermi_levels_eV": [1.1, 5.3], "net_spin_μB": 0, "structure": "One Al lies 0.58 Å from a 4-fold site of C, with 6 C at 1.74 to 2.16 Å and 1 As at 2.08 Å. One As lies on a 4-fold site of C, with 3 C at 1.78 Å and 1 Al at 2.08 Å. Those two atoms are 2.08 Å apart.", "energy_eV": {"HSE06": -4878.183}, "of_which_Kumagai_Oba_correction_eV": 0, "nearest_atoms": ["Al 0.60 -0.60 0.60", "As -0.60 0.60 -0.60", "C -0.82 -1.31 1.31", "C 1.31 0.82 1.31", "C 1.31 -1.31 -0.82", "C -1.65 -0.38 -1.65", "C 0.38 1.65 -1.65", "C -1.65 1.65 0.38"]}, {"method": "HSE06, with r²SCAN's change to the finer mesh in its energy", "charge": -1, "stable_for_fermi_levels_eV": null, "net_spin_μB": 1, "structure": "One As lies on a 4-fold site of C, with 3 C at 1.80 to 1.81 Å and 1 Al at 2.18 Å. One Al lies 0.83 Å from a 4-fold site of C, with 9 C at 1.74 to 2.36 Å and 1 As at 2.18 Å. Those two atoms are 2.18 Å apart. Of the host's other atoms, these have drawn apart: C–C from 1.54 to 2.05 Å. Its largest moments, in μB, are 0.36 on C and 0.28 on C.", "energy_eV": {"HSE06": -4872.343}, "of_which_Kumagai_Oba_correction_eV": 0.08}, {"method": "HSE06, with r²SCAN's change to the finer mesh in its energy", "charge": -2, "stable_for_fermi_levels_eV": null, "net_spin_μB": 0, "structure": "One Al lies between the sites, with 9 C at 1.79 to 2.28 Å and 1 As at 2.33 Å. One As lies 0.33 Å from a 4-fold site of C, with 5 C at 1.82 to 1.91 Å and 1 Al at 2.33 Å. A 4-fold site of C is empty, 1.13 Å from the Al and 1.24 Å from the As. Those two atoms are 2.33 Å apart. Of the host's other atoms, these have drawn apart: C–C from 1.54 to 2.42 Å and C–C from 1.54 to 2.42 Å.", "energy_eV": {"HSE06": -4867.43}, "of_which_Kumagai_Oba_correction_eV": 0.783}, {"method": "HSE06, with r²SCAN's change to the finer mesh in its energy", "charge": -3, "stable_for_fermi_levels_eV": null, "net_spin_μB": 1, "structure": "One Al lies between the sites, with 9 C at 1.79 to 2.30 Å and 1 As at 2.30 Å. One As lies 0.33 Å from a 4-fold site of C, with 5 C at 1.85 to 1.94 Å and 1 Al at 2.30 Å. A 4-fold site of C is empty, 1.10 Å from the Al and 1.23 Å from the As. Those two atoms are 2.30 Å apart. Of the host's other atoms, these have drawn apart: C–C from 1.54 to 2.41 Å and C–C from 1.54 to 2.42 Å. Its largest moments, in μB, are 0.23 on As.", "energy_eV": {"HSE06": -4860.726}, "of_which_Kumagai_Oba_correction_eV": 2.014}], "search": {"charges_tried": [-4, -3, -2, -1, 0, 1, 2, 3, 4], "r2SCAN_relaxations_in_the_small_cell": 387, "r2SCAN_relaxations_in_the_main_cell": 32, "HSE06_relaxations": 13}, "host_crystal": {"lattice": "relaxed in r²SCAN", "primitive_cell_Å": ["0.0000 1.7800 -1.7800", "-1.7800 -1.7800 0.0000", "0.0000 1.7800 1.7800"], "atoms_Å": ["C -1.3350 0.4450 -1.3350", "C -0.4450 1.3350 1.3350"], "static_permittivity_in_r2SCAN_xx_yy_zz": [5.8, 5.8, 5.8], "supercells": {"small": {"atoms": 96, "nearest_image_Å": 8.7}, "main": {"atoms": 216, "nearest_image_Å": 10.7, "matrix": [[-3, 0, 3], [-3, 0, -3], [-3, -6, -3]], "k_point": [0.23, -0.23, -0.25]}, "large": {"atoms": 512, "nearest_image_Å": 14.2}}}, "run_times": ["search of many r²SCAN relaxations, four at a time, in the small cell, 13 runs (96 atoms): 275 to 833 s each on 16 vCPUs (AMD EPYC).", "r²SCAN relaxation, in the main cell, 36 runs: 29 to 170 s each on 8 vCPUs (AMD EPYC).", "HSE06 band edges, in the primitive cell (2 atoms): 8 s on 32 vCPUs (AMD EPYC).", "r²SCAN band edges, in the primitive cell, 2 runs (2 atoms): 6 to 27 s each on 32 vCPUs (AMD EPYC).", "HSE06 relaxation, in the main cell, 14 runs: 4 to 15 s each on one H100.", "r²SCAN single point, in the main cell on 2×2×2 k-points, 20 runs: 36 to 117 s each on 16 vCPUs (AMD EPYC, Intel Xeon).", "r²SCAN single point, in the main cell, 8 runs: 24 to 58 s each on 8 vCPUs (AMD EPYC).", "r²SCAN relaxation, in the large cell: 44 s on 32 vCPUs (AMD EPYC).", "r²SCAN relaxation, in the large cell, 4 runs: 5 to 10 s each on one H100."]}